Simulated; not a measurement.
{"formula": "Sr3Pd2Sn3", "space_group": "Cmcm", "property": "optical response and colour of a metal", "method": {"name": "r²SCAN", "program": "dft", "known_error": "In our tests on 21 metals, its reflectance near 633 nm missed the measured one by 4 percentage points in the median, but by 19 to 28 in copper, TiN and AuAl₂, and in an earlier test by 38 in VN."}, "notes": ["The spectrum is that of independent particles, without local fields or spin–orbit coupling. The free electrons' damping isn't calculated, but taken as 0.1 eV. The transitions between bands are smeared by 0.1 eV, and their lifetimes, which would smooth peaks and dips, are left out.", "A reflectance is a flat surface's at normal incidence, and the colour is that of its mirror reflection in daylight. They and ε are means over polarisations. The film is free-standing and has that mean ε, and the sunlight is AM1.5G. The sphere is far smaller than the wavelength, and a value for a range is a mean over photon energy.", "The lowest plasmon is taken as the first energy at which ε₁ rises through zero with an ε₂ under 2, or under 5 if that zero is sharp. The strongest peak of energy loss can lie far higher. Over 8 eV ε₁ often grazes zero, so the plasmon can be many eV wide, and another zero could have counted. Its energy hasn't been tested against measurement."], "structure": {"cell": {"a": 4.765, "b": 11.405, "c": 16.22}, "sites": [["Sr", "4c", 0, 0.132, 0.25], ["Sr", "8f", 0, 0.4217, 0.1111], ["Pd", "8f", 0, 0.2897, 0.6002], ["Sn", "4c", 0, 0.8309, 0.25], ["Sn", "8f", 0, 0.1365, 0.0359]], "relaxed_in": "r²SCAN", "starting_structure": "a calculated one from the Alexandria database"}, "values": {"unscreened_plasma_energy_of_free_electrons_eV": 3.1, "least_unscreened_plasma_energy_over_polarisations_eV": 2.54, "polarisation_of_plasmon_and_onset": "along a", "lowest_plasmon_eV": 11.39, "interband_onset_eV": null, "reflectance_percent": {"450 nm": 46, "550 nm": 49, "633 nm": 49, "650 nm": 49}, "permittivity_at_633_nm": {"ε1": 0.04, "ε2": 15}, "interband_ε2": {"0.5 eV": 41, "0.75 eV": 31, "1 eV": 21, "1.25 eV": 16, "1.5 eV": 15, "2 eV": 14, "3 eV": 6.7, "5 eV": 5.3}, "colour_CIELAB": {"L*": 76, "a*": -3, "b*": 3, "C*": 4}, "sunlight_absorbed_by_an_opaque_piece_percent": 48, "daylight_through_a_10_nm_film_percent": 33, "width_of_hyperbolic_range_eV": 0.0, "absorption_of_a_small_sphere_in_water_um2_per_um3": {"400 to 700 nm": 25, "700 to 1350 nm": 8.4}, "mean_interband_ε2_from_800_to_2500_nm": 23}, "ground_state": {"method": "r²SCAN", "program": "dft", "energy_above_hull_meV_per_atom": 45, "magnetic_order": "none"}, "notes_on_the_results": {"notes": ["The free electrons' plasma energy is 3.10 eV (3.8 along a, 2.5 along b and 2.8 along c). The plasmon is given for light polarised along a, where the crystal conducts best. That polarisation's ε₁ first rises through zero at 1.55 eV, but with an ε₂ of 13 that is too damped to count as a plasmon. The lowest zero that is sharp, or has little loss, is the plasmon at 11.39 eV.", "For light polarised along a, the ε₂ of the transitions between bands is already over 1 at 0.3 eV, the lowest energy that is looked at, so no onset is given. A clear window, in which it stays under 1 just above the plasmon, is looked for only where the plasmon lies under 5 eV.", "At 633 nm, by axis, ε is −1.2 + 15i along a, 2.7 + 17i along b and −1.4 + 12i along c. Depending on the polarisation, it reflects 51% along a, 48% along b and 48% along c, a contrast of 3 points.", "The absorption of a small sphere of it in water has no strong, clear peak between 0.5 and 5 eV, but rises to 75 μm² per μm³ by 5 eV. The sphere's plasmon needs ε₁ near −3.5 and a small ε₂.", "From 2.94 eV to 4.16 eV, ε₁ is negative for one polarisation and positive for another, and that is the widest of several such stretches. But to count as hyperbolic it has to be larger in size than ε₂ in both, and no such range is 0.05 eV wide. Within that stretch it comes nearest at 3.27 eV, where ε is 0.32 + 6.9i along a, −1.6 + 6.5i along b and 1.5 + 6.0i along c."]}, "run_times": {"this_property": ["r²SCAN single point with independent-particle optics (16 atoms, 160 k-points, 40-point k-mesh for the optics, 281 bands, k·p interpolation between the k-points): 80 s on 16 vCPUs (AMD EPYC)."]}}